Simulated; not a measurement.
{"step": "Si2H6* → SiH3SiH2* + H*", "covered_by": "Cl*, 12 in the cell, or 8.9 a nm²", "face": "Mo₃Si(110)", "about": "Part of a network of reactions for the thermal atomic layer deposition of Mo3Si on itself. The slab was cut from the crystal at rev-vdW-DF2's lattice (a = 4.891 Å), and is 6.7 Å thick, with its lowest 44% of atoms held and Si outermost. In rev-vdW-DF2 it had the lowest surface energy of 15 endings of 5 low-index faces that aren't polar, each in its smallest cell, at chemical potentials midway between those of the film's equilibria with its two neighbouring solids. In rev-vdW-DF2's tests of this slab with Cl, CO and an adatom, a finer k-mesh than the energies' moved an energy of adsorption by up to 0.008 eV (0.5%), a wider cell (where the site was the same) by 0.005 eV (0.3%), and more held layers by 0.05 eV (3.1%), where the percentages are of those energies' mean size.", "method": "Plane-wave PAW DFT in our DFT code. rev-vdW-DF2 made the structures and vibrations, from starts that learned potentials proposed, and r²SCAN+rVV10, optB88-vdW and RPBE are single points on those structures. optB88-vdW is close kin to rev-vdW-DF2, so their agreement shows little. RPBE has no dispersion, so it binds large fragments too weakly, to the slab and to each other. A star marks what is adsorbed. Energies are electronic, with no zero-point energy unless they say so. PET-MAD ran with D3 dispersion. The slab is Mo48Si24, with its lowest 32 atoms held, in a cell of 1.35 nm² by 27.5 Å, with a dipole correction. Its k-mesh is 2×2 shifted for structures and 3×3 shifted for energies, which are extrapolated from a Gaussian smearing of 0.2 eV. Each energy had a search for lower electronic states. rev-vdW-DF2's also tested for a magnet, and the other methods have spin only where it found one. In a bond or a structure the slab's atoms are marked (s) and the layer's (l), and z is from the slab's highest atom under the layer alone. Atoms count as bonded within 1.22 times the sum of their covalent radii plus 0.1 Å, and hollows of different stacking aren't told apart. Wavenumbers are with the slab held still, so by the reduced mass the stretch of a bond to one of its atoms is too low, by up to about half where that atom is much the lighter. The layer is held still too, so the stretch of a heavy atom's bond to one of its light atoms can be several times too low. The layer's copies are spectators, and whatever the equation names is added to them. Every structure has that same count, which stay whole on the slab but are arranged anew, and its energy is taken against the layer alone, as its own search arranged it, which needn't be the lowest way. What is added can squeeze the spectators into the rest of a small cell, which can cost more than on a wide face at this coverage. Only a metal atom that is added, bare or in a complex, may bond to spectators, and not if one of its ligands is their like. Any other bond to one counts as another species, and so as another step. Whether such a layer would form, or last at a process's temperature, isn't tested here. Each reactant and product is at its lowest found, in a cell of its own with the whole layer. But Si2H6* was sought by landing the free molecule, so a lower form may lie behind a barrier. A path may pass through such a form, and the values still count from the given one.", "the_layer_alone_in_rev-vdW-DF2": {"copies_by_their_bonds": {"Cl to 1 Mo": 4, "Cl to 1 Si": 4, "Cl to 1 Mo and 1 Si": 4}}, "search": "The learned potential PET-MAD began 18 scans and 40 guesses with the bonds half made, tried tops in 64 further arrangements of the spectators, and refined the lowest. DFT tried 2 of its lowest paths, and a lower one may exist. Moves between sites, of the spectators too, are taken to be faster than the step.", "known_errors": ["Against 15 barriers of small molecules on Ru, Rh, Ir and NiAl, derived from measurements (three are those of functionals that match molecular beams, one of them RPBE), the mean absolute error was 0.41 eV (46% of the mean size) in rev-vdW-DF2, 0.50 (55%) in r²SCAN+rVV10, 0.35 (39%) in optB88-vdW and 0.16 (18%) in RPBE. On average rev-vdW-DF2 put the 7 from the gas 0.56 eV (77%) too low, the 5 splittings on the surface 0.29 eV (31%) too low and the 3 recombinations 0.28 eV (22%) too high. In rev-vdW-DF2, 29 differences between them of over 0.2 eV (0.87 on average) were 58% off, and 86% had the right sign. So rev-vdW-DF2 missed our pass mark (0.2 eV and 25%, with differences under 50% off and 85% right in sign). RPBE met it. Trends between faces are barely tested. No measured case had a halogen, a precursor or a large ligand, or was on Mo or a silicide.", "That check is of clean faces. Among spectators only two values were checked, water's binding among O on Ru and CO's barrier to burning among O on Rh (with 0.44 of a layer, against the measured 0.5), and the mean absolute error was 0.18 eV (20% of the mean size) in rev-vdW-DF2, 0.33 (37%) in r²SCAN+rVV10, 0.18 (21%) in optB88-vdW and 0.27 (30%) in RPBE. These are too few for a pass.", "A lower arrangement may exist. A fragment that is no step's reactant has seldom had such a start.", "Of 161 random states and tops on covered faces, a search twice as long from another seed found one lower by over 0.1 eV for 29 (18%), by 1.12 eV at most, and only a higher one for 25. It found one for 1 of the 2 that had none.", "In 14 random cases with no spin in the narrower cells, VASP's r²SCAN+rVV10 gave the saddles' heights over their two ends within 0.008 eV of this program's on average (1.0% of their mean size), and 0.04 eV at worst."], "outcome": "On the lowest proposed path DFT found no saddle, and its products relaxed straight back to the reactants. The path may rise further, so the barrier is a lower bound for it. The top is no stationary point: DFT relaxed it with its reacting coordinates held where PET-MAD's path was highest, and with springs on any other bond within the adsorbate that was about to part.", "top_above_the_reactants_eV": {"covered": {"rev-vdW-DF2": 1.03, "r²SCAN+rVV10": 1.09, "optB88-vdW": 1.24, "RPBE": 2.13, "range": "1.10 eV, 80% of their mean size (0.21 eV without RPBE)"}, "clean": {"rev-vdW-DF2": 0.33, "r²SCAN+rVV10": 0.4, "optB88-vdW": 0.28, "RPBE": 0.21}}, "top_above_the_free_molecule_eV": {"covered": {"rev-vdW-DF2": 0.76, "r²SCAN+rVV10": 0.74, "optB88-vdW": 0.9, "RPBE": 2.24, "range": "1.50 eV, 129% of their mean size (0.16 eV without RPBE)", "signs": "agree"}, "clean": {"rev-vdW-DF2": -1.39, "r²SCAN+rVV10": -1.46, "optB88-vdW": -1.25, "RPBE": -0.61}}, "top_above_the_products_eV": {"covered": {"rev-vdW-DF2": 0.46, "r²SCAN+rVV10": 0.58, "optB88-vdW": 0.45, "RPBE": 0.56, "range": "0.13 eV, 25% of their mean size (0.13 eV without RPBE)"}, "clean": {"rev-vdW-DF2": 0.75, "r²SCAN+rVV10": 0.88, "optB88-vdW": 0.56, "RPBE": 0.52}}, "reaction_energy_eV": {"covered": {"rev-vdW-DF2": 0.57, "r²SCAN+rVV10": 0.51, "optB88-vdW": 0.79, "RPBE": 1.57, "range": "1.06 eV, 123% of their mean size (0.28 eV without RPBE)", "signs": "agree"}}, "rates": {"about": "By transition-state theory, at kT/h over the highest in free energy of the top and the two sides, with no tunnelling, diffusion or count of equivalent paths. Where two fragments meet, a constant is per site, and is to be multiplied by both coverages. The adsorbate's atoms vibrate harmonically on a rigid slab, with imaginary modes and those under 50 cm⁻¹ raised to that, which understates the entropy of what is loosely bound. They leave out the layer's own vibrations and the entropy of its arrangements.", "°C": [200, 300, 400], "forward": {"rev-vdW-DF2_zero_point_change_to_the_top_eV": -0.01, "rev-vdW-DF2_prefactor_over_the_top_at_300_°C_per_s": "1.9e+10", "log10_rate_constant_per_s": {"rev-vdW-DF2": [-0.5, 1.3, 2.6], "r²SCAN+rVV10": [-1.1, 0.8, 2.2], "optB88-vdW": [-2.8, -0.6, 1.0], "RPBE": [-12.2, -8.3, -5.6], "range": [11.7, 9.6, 8.2], "range_without_RPBE": [2.3, 1.9, 1.6]}}, "backward": {"rev-vdW-DF2_zero_point_change_to_the_top_eV": -0.01, "rev-vdW-DF2_prefactor_over_the_top_at_300_°C_per_s": "1.9e+12", "log10_rate_constant_per_s": {"rev-vdW-DF2": [7.4, 8.3, 8.9], "r²SCAN+rVV10": [6.1, 7.2, 8.0], "optB88-vdW": [7.5, 8.4, 9.0], "RPBE": [6.3, 7.4, 8.1], "range": [1.4, 1.2, 1.0], "range_without_RPBE": [1.4, 1.2, 1.0]}}, "from_the_gas": {"about": "Of an ideal gas that is trapped at every collision, and then either leaves or takes this step, on 15 sites a nm². It assumes a free way to where the path begins, which may be a ready hole in the layer, so the real chance may be orders of magnitude lower.", "collisions_per_site_and_s_at_10_Pa": [10000.0, 9300.0, 8600.0], "log10_chance_per_collision_if_the_way_in_is_free": {"rev-vdW-DF2": [-12.9, -11.4, -10.2], "r²SCAN+rVV10": [-12.7, -11.2, -10.1], "optB88-vdW": [-14.5, -12.6, -11.3], "RPBE": [-28.8, -24.5, -21.4], "range": [16.1, 13.3, 11.3], "range_without_RPBE": [1.8, 1.4, 1.2]}}}, "in_rev-vdW-DF2": {"apart": {"Si2H6*": "it lies clear of the slab", "H*": "H to 2 Mo", "SiH3SiH2*": "Si to 1 Si"}, "along_the_path": {"before": {"eV_against_the_top_on_the_structures_mesh": -0.42, "parting_Si5–H7_Å": 1.96, "bonded": "Si to 1 Mo and 1 Si; H to 1 Mo; H to 1 Si"}, "top": {"eV_against_the_top_on_the_structures_mesh": 0.0, "parting_Si5–H7_Å": 2.2, "bonded": "Si to 1 Mo and 1 Si; H to 1 Mo"}}, "at_the_top": {"bonds_to_the_slab_Å": {"Si5–Mo(s)": [2.73], "Si5–Si(s)": [2.85], "H7–Mo(s)": [1.74]}, "own_bonds_Å": {"Si1–H2": 1.5, "Si1–H3": 1.49, "Si1–H4": 1.49, "Si1–Si5": 2.36, "Si5–H6": 1.49, "Si5–H8": 1.5}, "bader_charge_e": -0.25, "bader_charges_e": {"Si1": 2.01, "H2": -0.64, "H3": -0.64, "H4": -0.64, "Si5": 1.27, "H6": -0.62, "H7": -0.35, "H8": -0.63}, "work_function_eV": {"the_layer_alone": 5.84, "with_it": 5.56}, "wavenumbers_cm-1": "34i 78 108 165 187 195 362 420 455 490 503 545 638 738 841 899 905 923 1793 2131 2142 2152 2157 2183", "to_the_nearest_spectators_Å": ["H8–Cl(l) 2.44", "H7–Cl(l) 2.63", "H6–Cl(l) 2.66"], "structure_Å": "Si1 0.00 0.00 3.78; H2 -0.81 -0.72 4.81; H3 -0.62 1.33 3.51; H4 1.38 0.21 4.31; Si5 0.14 -1.46 1.93; H6 -1.01 -2.40 1.84; H7 0.67 0.39 0.86; H8 1.20 -2.37 2.46; Mo(s) 0.30 -0.46 -0.60; Si(s) 1.85 -2.43 -0.14; Cl(l) 3.35 -2.91 1.44; Cl(l) 1.07 2.94 1.40; Cl(l) -3.39 -3.55 1.54"}}, "notes": ["Si2H6* is bound differently on the clean face (Si to 2 Mo and 2 Si; H to 1 Mo; Si to 1 Mo and 1 Si; H to 1 Si), so the two faces' values are of unlike states.", "In RPBE the reactant lies above the free molecule at this structure, so barriers and rates from that state mean little there."], "doubts": ["Some of these results are doubtful; see the notes after them."], "notes_on_the_results": {"doubts": ["In rev-vdW-DF2 1 of 5 starts of Si2H6* didn't stay as they were. The lowest of those became 2 SiH3*, 1.91 eV above the given state, which may be short-lived."]}, "run_times": ["a search for a fragment's layers with the learned potential PET-MAD (92 atoms): 3,029 s on 16 vCPUs (AMD EPYC).", "anneals by molecular dynamics, and relaxations with a learned potential, and not DFT (84 atoms): 100 s on one shared H100.", "relaxations with a learned potential, and not DFT (84 atoms): 2 s on one shared H100.", "rev-vdW-DF2 relaxation of a slab in our DFT code, 5 runs (84 atoms): 75 to 557 s each on 16 vCPUs (AMD EPYC, Intel Xeon).", "rev-vdW-DF2 single point on a slab in our DFT code, with a search for lower electronic states, 4 runs (84 to 92 atoms): 27 to 508 s each on 16 vCPUs (AMD EPYC, Intel Xeon).", "a search for a fragment's poses with the learned potential PET-MAD (80 atoms): 496 s on 16 vCPUs (AMD EPYC).", "a search for a step's saddles with the learned potential PET-MAD, 2 runs (80 to 92 atoms): 943 to 1,051 s each on 16 vCPUs (AMD EPYC).", "a search for a fragment's poses among spectators with the learned potential PET-MAD (92 atoms): 957 s on 16 vCPUs (AMD EPYC).", "rev-vdW-DF2 search for a saddle and its ends in our DFT code, with the learned potential PET-MAD choosing the steps (92 atoms): 5,773 s on 16 vCPUs (Intel Xeon).", "r²SCAN+rVV10 single point on a slab in our DFT code, with a search for lower electronic states, 2 runs (84 to 92 atoms): 162 to 223 s each on 16 vCPUs (AMD EPYC).", "optB88-vdW single point on a slab in our DFT code, with a search for lower electronic states, 2 runs (84 to 92 atoms): 58 to 62 s each on 16 vCPUs (AMD EPYC).", "RPBE single point on a slab in our DFT code, with a search for lower electronic states, 2 runs (84 to 92 atoms): 50 to 139 s each on 16 vCPUs (AMD EPYC, Intel Xeon).", "rev-vdW-DF2 force constants of an adsorbate by finite differences in our DFT code, 2 runs (92 atoms): 350 to 419 s each on 16 vCPUs (AMD EPYC)."]}